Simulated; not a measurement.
{"formula": "OsF6", "space_group": "Pnma", "property": "a calculation that gave no result", "of": {"calculation": "the phonons' Boltzmann equation", "settings": {"functional": "r2SCAN", "temperature": 300, "grain": 100}}, "method": {"name": "the phonons' Boltzmann equation, for the crystal as relaxed in r²SCAN+rVV10", "program": "dft"}, "notes": ["The remaining notes are on the crystal's structure and ground state.", "Without a U, the gap in r²SCAN+rVV10 of a compound with moments on an open d shell can be several times too narrow.", "The magnetic orders were compared without spin–orbit coupling, which is strong on Os, and can change which is lowest.", "r²SCAN+rVV10 can choose the wrong magnetic order, or give one to a crystal that really has none."], "caution": "Some of these results are doubtful; see the notes after them.", "structure": {"cell": {"a": 9.132, "b": 8.38, "c": 4.82}, "sites": [["Os", "4c", 0.1275, 0.25, 0.0869], ["F", "4c", 0.0079, 0.25, 0.7777], ["F", "4c", 0.247, 0.25, 0.3967], ["F", "8d", 0.0117, 0.0947, 0.242], ["F", "8d", 0.2437, 0.0948, 0.9334]], "relaxed_in": "r²SCAN+rVV10", "starting_structure": "a measured one from the Crystallography Open Database"}, "ground_state": {"method": "r²SCAN+rVV10", "program": "dft", "energy_above_hull_meV_per_atom": 0, "magnetic_order": "antiferromagnetic"}, "notes_on_the_results": {"notes": ["Those differ slightly, which adds to the error of any difference between the runs, and can by itself fail a check.", "The conductivity isn't settled, since in 2 of the first 2 pairs of displaced supercells the electrons settled with other magnetic moments than the crystal's at rest.", "The remaining notes are on the crystal's structure and ground state.", "Its volume ends 7% smaller than in the measured structure from which it began. The calculation leaves out thermal and zero-point expansion.", "In its magnetic order, a distortion shifts atoms by up to 0.03 Å, which is averaged out in the structure that is given.", "The ground state's band edges weren't searched for again with spin–orbit coupling, so its gap with that may be too wide."]}, "run_times": {"this_calculation": ["Drawing of randomly displaced supercells: 3 s on 4 vCPUs (AMD EPYC).", "r²SCAN+rVV10 single point, 2 runs (spin-polarised): 16 min (168 atoms, 12 k-points) and 31 min (280 atoms, 2×2×2 k-mesh) on 16 vCPUs (Intel Xeon).", "r²SCAN+rVV10 single point, with its SCF unconverged, 2 runs (280 atoms, 2×2×2 k-mesh, spin-polarised): 2.0 to 3.6 h each on 32 vCPUs (Intel Xeon).", "r²SCAN+rVV10 single point, with its SCF unconverged (168 atoms, 12 k-points, spin-polarised): 4.7 h on 16 vCPUs (Intel Xeon).", "r²SCAN+rVV10 single point, out of memory (280 atoms, 2×2×2 k-mesh, spin-polarised): 2 s on 32 vCPUs (Intel Xeon).", "r²SCAN+rVV10 single point (168 atoms, 12 k-points, spin-polarised): 7.9 h on 32 vCPUs (Intel Xeon).", "Together these used 519 vCPU-hours."]}}